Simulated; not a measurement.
{"formula": "NaClO3", "space_group": "P2_13", "property": "infrared spectrum", "method": {"name": "r²SCAN, from the harmonic vibrations at Γ and the Born charges", "program": "dft", "known_error": "In our tests of r²SCAN on 200 measured infrared and Raman lines of 41 crystals, half of the frequencies were within 1.6% and nine in ten within 7%, soft ones worst, but no intensity was compared with a measurement."}, "notes": ["By symmetry, the optical modes are 5A + 5E, seen in Raman spectra alone; and 14T, seen in both Raman and infrared spectra.", "The lines are at their harmonic, transverse frequencies. Stability away from Γ wasn't calculated. Intensities are areas, averaged over directions and for a mole of the formula as it's written. A relative one has the largest as 100, and is null where symmetry forbids the line. Only the main shares of the kinetic energy are given.", "The remaining notes are on the crystal's structure and ground state.", "The gap in r²SCAN is typically 20 to 30% too narrow, by our tests."], "values": {"infrared_active_lines": 14, "strongest_line_cm-1": 970, "its_intensity_km_per_mol": 839, "total_intensity_km_per_mol": 1577, "highest_polar_longitudinal_frequency_cm-1": 1036, "lines": [{"frequency_cm-1": 70, "symmetry": "E", "relative_intensity": null, "raman_active": true, "kinetic_energy": "O 50%, Cl 28%, Na 22%", "motion": "shifts ClO₃ groups"}, {"frequency_cm-1": 80, "symmetry": "T", "relative_intensity": 2, "raman_active": true, "kinetic_energy": "O 52%, Na 28%, Cl 20%"}, {"frequency_cm-1": 88, "symmetry": "A", "relative_intensity": null, "raman_active": true, "kinetic_energy": "O 48%, Cl 31%, Na 22%", "motion": "shifts ClO₃ groups"}, {"frequency_cm-1": 98, "symmetry": "T", "relative_intensity": 0, "raman_active": true, "kinetic_energy": "O 79%"}, {"frequency_cm-1": 126, "symmetry": "T", "relative_intensity": 0, "raman_active": true, "kinetic_energy": "O 53%, Cl 32%, Na 15%", "motion": "shifts ClO₃ groups"}, {"frequency_cm-1": 137, "symmetry": "T", "relative_intensity": 1, "raman_active": true, "kinetic_energy": "O 68%, Na 27%", "motion": "turns ClO₃ groups"}, {"frequency_cm-1": 142, "symmetry": "A", "relative_intensity": null, "raman_active": true, "kinetic_energy": "O 80%, Na 20%", "motion": "turns ClO₃ groups"}, {"frequency_cm-1": 143, "symmetry": "E", "relative_intensity": null, "raman_active": true, "kinetic_energy": "O 51%, Na 34%"}, {"frequency_cm-1": 152, "symmetry": "T", "relative_intensity": 12, "raman_active": true, "kinetic_energy": "Na 46%, O 45%"}, {"frequency_cm-1": 193, "symmetry": "T", "relative_intensity": 6, "raman_active": true, "kinetic_energy": "Na 57%, O 32%"}, {"frequency_cm-1": 196, "symmetry": "E", "relative_intensity": null, "raman_active": true, "kinetic_energy": "O 51%, Na 44%"}, {"frequency_cm-1": 206, "symmetry": "T", "relative_intensity": 1, "raman_active": true, "kinetic_energy": "Na 55%, O 38%"}, {"frequency_cm-1": 209, "symmetry": "A", "relative_intensity": null, "raman_active": true, "kinetic_energy": "Na 59%, O 27%"}, {"frequency_cm-1": 217, "symmetry": "T", "relative_intensity": 7, "raman_active": true, "kinetic_energy": "O 45%, Na 45%"}, {"frequency_cm-1": 474, "symmetry": "E", "relative_intensity": null, "raman_active": true, "kinetic_energy": "O 87%", "motion": "bends ClO₃ groups"}, {"frequency_cm-1": 476, "symmetry": "T", "relative_intensity": 5, "raman_active": true, "kinetic_energy": "O 88%", "motion": "bends ClO₃ groups"}, {"frequency_cm-1": 480, "symmetry": "T", "relative_intensity": 0, "raman_active": true, "kinetic_energy": "O 88%", "motion": "bends ClO₃ groups"}, {"frequency_cm-1": 615, "symmetry": "A", "relative_intensity": null, "raman_active": true, "kinetic_energy": "O 71%, Cl 29%", "motion": "bends ClO₃ groups"}, {"frequency_cm-1": 619, "symmetry": "T", "relative_intensity": 9, "raman_active": true, "kinetic_energy": "O 71%, Cl 29%", "motion": "bends ClO₃ groups"}, {"frequency_cm-1": 943, "symmetry": "T", "relative_intensity": 25, "raman_active": true, "kinetic_energy": "O 73%, Cl 27%", "motion": "stretches Cl–O"}, {"frequency_cm-1": 943, "symmetry": "A", "relative_intensity": null, "raman_active": true, "kinetic_energy": "O 74%, Cl 26%", "motion": "stretches Cl–O symmetrically"}, {"frequency_cm-1": 958, "symmetry": "E", "relative_intensity": null, "raman_active": true, "kinetic_energy": "O 61%, Cl 39%", "motion": "stretches Cl–O antisymmetrically"}, {"frequency_cm-1": 970, "symmetry": "T", "relative_intensity": 100, "raman_active": true, "kinetic_energy": "O 61%, Cl 39%", "motion": "stretches Cl–O antisymmetrically"}, {"frequency_cm-1": 992, "symmetry": "T", "relative_intensity": 20, "raman_active": true, "kinetic_energy": "O 62%, Cl 37%", "motion": "stretches Cl–O antisymmetrically"}]}, "structure": {"cell": {"a": 6.538}, "sites": [["Na", "4a", 0.0693, 0.0693, 0.0693], ["Cl", "4a", 0.4152, 0.4152, 0.4152], ["O", "12b", 0.0008, 0.1994, 0.4064]], "relaxed_in": "r²SCAN", "starting_structure": "a measured one from the Crystallography Open Database"}, "ground_state": {"method": "r²SCAN", "program": "dft", "energy_above_hull_meV_per_atom": 121, "magnetic_order": "none"}, "notes_on_the_results": {"notes": ["Only a few kinds of bond are examined in naming a mode's motion, so it may also stretch others. The measured lines, matched by symmetry and order, are as quoted by Yedukondalu and Vaitheeswaran (arXiv:1609.00473).", "The Born charges, as means over directions and each element's atoms, are 1.15 for Na, 2.26 for Cl and −1.14 for O. A line's dipole needn't follow from the mean Born charges, since their principal values run from 1.31 to 2.74 for Cl and from −2.02 to −0.65 for O. A flat surface's strongest phonon polariton, at which the permittivity is −1, lies at 1018 cm⁻¹."]}, "run_times": {"this_property": ["r²SCAN DFPT Γ-point phonons, permittivity and Born charges with their ground state (20 atoms, 32 k-points): 1.8 min on 16 vCPUs (AMD EPYC)."]}}